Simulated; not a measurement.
{"formula": "Cs3SnGe2Cl9", "space_group": "P-3m1", "property": "effective masses", "method": {"name": "r²SCAN+rVV10 without spin–orbit coupling or phonons, as the bare bands' conductivity masses, averaged over each edge's carriers at 300 K", "program": "The DFT code and BoltzTraP2 26.3.1", "known_error": "In our tests against HSE06 with spin–orbit coupling, r²SCAN's mean masses were 8% off for the electrons of 12 semiconductors and 13% off for the holes of nine, which were mostly too light."}, "notes": ["A carrier's mass is the harmonic mean over directions.", "The distance to the next band is the least at one k-point, among the states within 0.1 eV of the edge.", "Spin–orbit coupling on its heavy atoms can change the masses markedly.", "The remaining notes are on the crystal's structure and ground state.", "With spin–orbit coupling a gap in r²SCAN+rVV10 is usually too narrow, so it needn't be nearer the real one than the gap without."], "caution": "The crystal's structure or ground state is in some doubt; see the notes after the results.", "structure": {"cell": {"a": 7.529, "c": 9.227}, "sites": [["Cs", "1a", 0, 0, 0], ["Cs", "2d", "1/3", "2/3", 0.3285], ["Sn", "1b", 0, 0, 0.5], ["Ge", "2d", "1/3", "2/3", 0.8398], ["Cl", "3e", 0.5, 0, 0], ["Cl", "6i", 0.1718, 0.8282, 0.6735]], "relaxed_in": "r²SCAN+rVV10", "starting_structure": "a calculated one from the Alexandria database"}, "values": {"electron_mass_mₑ": 0.31, "electron_masses_by_direction_mₑ": {"in the ab plane": 0.32, "along c": 0.29}, "electron_density_of_states_mass_mₑ": 0.86, "effective_density_of_conduction_states_at_300_K_per_cm3": 2e+19, "conduction_bottom_at": "A", "distance_to_the_next_conduction_band_eV": 0.0, "hole_mass_mₑ": 0.09, "hole_density_of_states_mass_mₑ": 0.083, "effective_density_of_valence_states_at_300_K_per_cm3": 6e+17, "valence_top_at": "A", "distance_to_the_next_valence_band_eV": "over 3"}, "ground_state": {"method": "r²SCAN+rVV10", "program": "dft", "energy_above_hull_meV_per_atom": 43, "magnetic_order": "none"}, "notes_on_the_results": {"notes": ["Two bands meet at the conduction bottom, to within 5 meV.", "Holes, whose edge lies at A: 0.090 mₑ in all directions. Their density-of-states mass, with all bands and valleys, is 0.083 mₑ. At the edge's own wavevector, the next band lies 3.29 eV lower. Among the states within 0.1 eV of the edge, that vertical distance falls to about 3.12 eV.", "The remaining notes are on the crystal's structure and ground state.", "At its size, the gap in r²SCAN+rVV10 is typically 20 to 40% too narrow, by our tests, and can be under half the real one."]}, "run_times": {"this_property": ["r²SCAN+rVV10 single point with band energies, 6 runs (15 atoms, 4×4×4 k-mesh): from 8 s (bands at 24 k-points) to 49 s (bands at 320 k-points) on 16 vCPUs (Intel Xeon), summing to 2.7 min.", "BoltzTraP2, band interpolation and Boltzmann transport (15 atoms, 4 bands, 634 irreducible k-points): 9 s on 4 vCPUs (AMD EPYC).", "Together these used 44 vCPU-minutes."]}}